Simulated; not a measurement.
{"formula": "Ba5PdAg2O", "space_group": "Cmc2_1", "property": "relaxed structure and formation energy", "method": {"name": "r²SCAN", "program": "dft", "known_error": "On alloys and other crystals with few anions or none in our tests, it missed measured formation enthalpies by 0.05 eV per atom and volumes by 1.5% on average. Its competing phases and elements may have used any of our builds. Put on one zero, their energies agreed within 0.13 meV per atom in nine of ten, but about one magnetic run in fifty ended in another state."}, "notes": ["The hull is built from a list of measured and predicted phases of these elements, in the same method. Most of those were relaxed by a learned potential and then loosely by DFT, which in a few left the potential's cell as it was.", "In our tests the cohesive energies of 22 transition metals missed by 0.4 eV per atom on average, and a compound carries its elements' errors in proportion.", "The states at the Fermi level are averaged over about 0.1 eV.", "A label such as Ba1 counts that element's sites, in the structure's order.", "The formation energy is relative to bcc Ba, fcc Pd (ferromagnetic in r²SCAN, unlike the real metal; the moments lower that metal by about 10 meV per Pd atom), fcc Ag and O₂ molecules.", "Our list of phases has no other structure of this formula, so none was compared."], "structure": {"cell": {"a": 4.586, "b": 20.247, "c": 14.324}, "sites": [["Ba", "4a", 0, 0.0047, 0], ["Ba", "4a", 0, 0.1574, 0.2509], ["Ba", "4a", 0, 0.174, 0.6161], ["Ba", "4a", 0, 0.2055, 0.9181], ["Ba", "4a", 0, 0.4671, 0.2272], ["Pd", "4a", 0, 0.3098, 0.2717], ["Ag", "4a", 0, 0.3713, 0.5707], ["Ag", "4a", 0, 0.3844, 0.9203], ["O", "4a", 0, 0.0501, 0.6486]], "relaxed_in": "r²SCAN", "before_relaxation": {"source": "a calculated one from the Alexandria database", "space_group": "Cmc2_1", "cell": {"a": 4.604, "b": 20.47, "c": 14.637}, "sites": [["Ba", "4a", 0, 0.0047, 0], ["Ba", "4a", 0, 0.1558, 0.2467], ["Ba", "4a", 0, 0.1754, 0.6125], ["Ba", "4a", 0, 0.2065, 0.9133], ["Ba", "4a", 0, 0.4653, 0.2282], ["Pd", "4a", 0, 0.3076, 0.2667], ["Ag", "4a", 0, 0.371, 0.5667], ["Ag", "4a", 0, 0.3847, 0.9181], ["O", "4a", 0, 0.0512, 0.6476]]}}, "values": {"formation_energy_eV_per_atom": -0.835, "energy_above_hull_meV_per_atom": 48, "cohesive_energy_eV_per_atom": 3.38, "band_gap_eV": 0.0, "states_at_fermi_level_per_eV_per_atom": 0.48, "unenhanced_sommerfeld_coefficient_mJ_per_K2_per_mol_of_atoms": 1.13, "density_g_per_cm3": 5.12, "volume_Å3_per_atom": 36.95, "magnetic_order": "none", "dimensions_of_bonding": 3, "is_polar": true, "nearest_neighbours_Å": {"Ba–O": 2.4, "Ba–Pd": 3.1, "Ba–Ag": 3.44}, "neighbours": {"Ba1": "1 O at 2.40 Å and 4 Ag (2 at 3.54 and 2 at 3.55 Å)", "Ba2": "1 Pd at 3.10 Å and 4 Ag (2 at 3.44 and 2 at 3.50 Å)", "Ba3": "1 O at 2.55 Å, 2 Pd at 3.22 Å, 3 Ag (2 at 3.81 and 1 at 4.05 Å) and 3 Ba (1 at 3.98 and 2 at 3.99 Å)", "Ba4": "2 Pd at 3.12 Å (95° apart) and 3 Ag (2 at 3.53 and 1 at 3.62 Å)", "Ba5": "2 O at 2.58 Å (126° apart), 1 Pd at 3.25 Å, 2 Ag at 3.97 and 4.08 Å and 4 Ba (2 at 3.99 and 2 at 4.05 Å)", "Pd": "6 Ba at 3.10 to 3.25 Å [octahedron, angles 76 to 103°]", "Ag1 and Ag2": "8 Ba at 3.44 to 4.08 Å", "O": "4 Ba (1 at 2.40, 1 at 2.55 and 2 at 2.58 Å) [OBa₄ tetrahedron, angles 102 to 126°]"}, "lowest_mixture_of_other_formulas": [{"formula": "BaAg", "space_group": "Pnma", "share_of_atoms": 0.444, "formation_energy_eV_per_atom": -0.267, "structure_is_from": "the Materials Project"}, {"formula": "Ba2Pd", "space_group": "R3m", "share_of_atoms": 0.333, "formation_energy_eV_per_atom": -0.452, "structure_is_from": "OQMD"}, {"formula": "BaO", "space_group": "Fm-3m", "share_of_atoms": 0.222, "formation_energy_eV_per_atom": -2.759, "structure_is_from": "the Materials Project"}], "energy_above_that_mixture_meV_per_atom": 48}, "notes_on_the_results": {"notes": ["DFT reaches this structure both by itself and after a learned potential has taken the relaxation's first steps. No distortion of lower symmetry was looked for, except any that an order of spins or orbitals brings, so the crystal may be unstable against one.", "No lower state came from starting with parallel spins."]}, "run_times": {"relaxation_and_ground_state": ["The learned potential PET-MAD, first guess at the structure, which DFT may not use (18 atoms): 17 s on 4 vCPUs (AMD EPYC).", "r²SCAN single point, 2 runs (18 atoms, 20 k-points, spin-polarised): 97 s each on 4 vCPUs (Intel Xeon).", "r²SCAN single point, 3 runs (18 atoms, 81 k-points, light settings): from 17 s to 29 s (spin-polarised) on 16 vCPUs (AMD EPYC), summing to 73 s.", "r²SCAN relaxation, 3 runs (18 atoms): from 16 s (24 k-points, 5 steps) to 48 s (144 k-points, 5 steps) on 16 vCPUs (AMD EPYC), summing to 1.7 min.", "r²SCAN single point with band energies (18 atoms, 80 k-points, bands at 98 k-points): 40 s on 16 vCPUs (AMD EPYC).", "Together these used 72 vCPU-minutes."]}}